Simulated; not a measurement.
{"formula": "Eu2O2(SO4)", "space_group": "C2/c", "property": "the elastic constants, and the bulk, shear and Young's moduli, in HSE06", "method": {"name": "small strains in HSE06, starting from the crystal as relaxed in HSE06", "program": "dft", "run_in": "HSE06", "as_run": ["The DFT code strained the relaxed crystal in HSE06. Its stresses aren't corrected for its coarse k-mesh, since r²SCAN may not hold this insulator's state."], "in_general": "The crystal is relaxed in HSE06, with D3 dispersion if its ground state is in HSE06+D3 or has layers, chains or molecules, and strained slightly along each independent direction, in its magnetic order. Each cell's atoms are relaxed on a coarse k-mesh, and r²SCAN's change of stress on a fine one corrects for that, except in magnetic, correlated or nearly gapless insulators. The moduli are Hill's means at 0 K. The DFT code relaxes the crystal and each strained cell's atoms, and gives the stresses. Our own scripts combine them and fit the constants."}, "notes": ["The DFT code strained the relaxed crystal in HSE06. Its stresses aren't corrected for its coarse k-mesh, since r²SCAN may not hold this insulator's state."], "structure": {"cell": {"a": 13.831, "b": 4.179, "c": 8.11, "beta": 107.44}, "sites": [["Eu", "8f", 0.1698, 0.0071, 0.0841], ["S", "4e", 0, 0.4448, 0.25], ["O", "8f", 0.0005, 0.2359, 0.3976], ["O", "8f", 0.0917, 0.3582, 0.796], ["O", "8f", 0.2465, 0.4834, 0.6234]], "relaxed_in": "HSE06", "starting_structure": "a measured one from the Crystallography Open Database"}, "values": {"bulk_modulus_in_HSE06_in_GPa": 120, "shear_modulus_in_HSE06_in_GPa": 48, "Young's_modulus_in_HSE06_in_GPa": 126}, "notes_on_the_results": {"notes": ["Elastic constants in GPa (atoms relaxed under strains of about 1%, x along a and y in the plane of a and b): C₁₁ = 171, C₁₂ = 98.1, C₁₃ = 86.6, C₂₂ = 194, C₂₃ = 80.5, C₃₃ = 189, C₄₄ = 73.5, C₅₅ = 42.8, C₆₆ = 35.7, C₁₅ = −5.7, C₂₅ = 9.0, C₃₅ = 1.0, C₄₆ = −5.2.", "A polycrystal, by Hill's mean: bulk modulus 120 GPa, shear modulus 47.7 GPa, Young's modulus 126 GPa, Poisson's ratio 0.33."]}, "run_times": {"this_calculation": ["HSE06 relaxation in a fixed cell for the elastic constants, 9 runs (18 atoms, 60 k-points, spin-polarised): from 2.8 min (6 steps) to 7.0 min (7 steps) on 16 vCPUs, summing to 36 min."]}}